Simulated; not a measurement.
{"formula": "KAlTe2", "space_group": "C2/c", "property": "band gap", "method": {"name": "HSE06, without phonons or spin–orbit coupling, but for the values that name the coupling", "program": "dft", "known_error": "In our tests on 150 semiconductors to which it gave 1 to 4 eV, HSE06 missed the measured gap by 0.3 eV on average, and was up to about 1 eV too narrow in ionic ones."}, "notes": ["The change that spin–orbit coupling makes to the gap is from HSE06 made self-consistent with it.", "In our tests on 16 gaps under 4 eV, HSE06 with the coupling was 0.2 eV narrower than measured on average, and it can be 1 eV narrower in an ionic crystal.", "The remaining notes are on the crystal's structure and ground state.", "A real form can lie above another if it is made at high pressure or temperature. DFT can also misrank two forms, as r²SCAN puts rutile above anatase, and hcp Co above bcc."], "caution": "The crystal's structure or ground state is in some doubt; see the notes after the results.", "structure": {"cell": {"a": 11.81, "b": 11.813, "c": 16.384, "beta": 100.34}, "sites": [["K", "8f", 0.0343, 0.1864, 0.3884], ["K", "8f", 0.2174, 0.4373, 0.1177], ["Al", "8f", 0.101, 0.1892, 0.6597], ["Al", "8f", 0.1461, 0.4364, 0.8397], ["Te", "4e", 0, 0.4277, 0.25], ["Te", "4e", 0, 0.9463, 0.25], ["Te", "8f", 0.0479, 0.3129, 0.9399], ["Te", "8f", 0.2032, 0.0622, 0.5627], ["Te", "8f", 0.2407, 0.1873, 0.2503]], "relaxed_in": "r²SCAN+rVV10", "starting_structure": "a calculated one from the Materials Project"}, "values": {"band_gap_eV": 2.84, "gap_type": "direct", "valence_top_at": "Γ", "conduction_bottom_at": "Γ", "least_direct_gap_eV": 2.84, "band_gap_with_spin_orbit_eV": 2.77, "least_direct_gap_with_spin_orbit_eV": 2.77}, "ground_state": {"method": "r²SCAN+rVV10", "program": "dft", "energy_above_hull_meV_per_atom": 10, "band_gap_eV": 2.48, "band_gap_with_spin_orbit_eV": 2.43, "magnetic_order": "none"}, "notes_on_the_results": {"notes": ["The remaining notes are on the crystal's structure and ground state.", "The crystal lies 10 meV per atom above another structure of this formula, one from the Materials Project in space group I4/mcm."]}, "run_times": {"this_property": ["HSE06 single point with band energies (32 atoms, 4 k-points, bands at 3 k-points): 44 s on 32 vCPUs (Intel Xeon).", "HSE06 single point (32 atoms, 4 k-points): 29 s on 32 vCPUs (Intel Xeon).", "HSE06+SOC single point (32 atoms, 4 k-points): 1.7 min on 32 vCPUs (Intel Xeon).", "Together these used 93 vCPU-minutes."]}}